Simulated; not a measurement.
{"formula": "CaB3O3(OH)5·H2O", "space_group": "P-1", "property": "electronic permittivity and Born charges", "method": {"name": "HSE06 perturbation theory, with the ions held, on the structure from r²SCAN+rVV10", "program": "dft", "known_error": "In our tests of HSE06 on 19 crystals without moments, the electronic permittivity was typically 2% from the measured one, and at worst 35% too low, but no tested crystal was molecular or hydrogen-bonded."}, "notes": ["The indices and the reflectance, at normal incidence, hold well below the gap and above the vibrations, and the polarisability is by Clausius and Mossotti's relation. A single permittivity is a mean over directions, and the single index and the reflectance follow from the mean electronic permittivity. The principal indices are listed lowest first, and the birefringence is their spread.", "Tensors have x along a and y in the plane of a and b, and a Born tensor is that of the atom at its site's listed position, with a row for each direction of the field. An element's sites are numbered in the structure's order.", "The structure's stability wasn't tested in HSE06.", "The remaining notes are on the crystal's structure and ground state.", "The gap in r²SCAN+rVV10 is typically 20 to 30% too narrow, by our tests."], "values": {"electronic_permittivity": 2.38, "refractive_index": 1.54, "principal_refractive_indices": [1.513, 1.544, 1.571], "birefringence": 0.058, "reflectance_below_the_gap": 0.046, "electronic_polarisability_Å3_per_formula_unit": 12.6, "electronic_permittivity_tensor": [[2.39, 0.05, -0.04], [0.05, 2.44, 0.01], [-0.04, 0.01, 2.32]], "born_charges_e": [{"site": "Ca", "mean": 2.3, "tensor": [[2.44, -0.01, 0.08], [0.02, 2.16, 0.17], [0.06, 0.09, 2.3]]}, {"site": "H1", "mean": 0.45, "tensor": [[0.58, 0.04, 0.13], [0.03, 0.41, 0], [0.1, 0, 0.35]]}, {"site": "H2", "mean": 0.65, "tensor": [[1.3, 0.05, 0.11], [-0.06, 0.31, -0.03], [0.11, -0.02, 0.34]]}, {"site": "H3", "mean": 0.63, "tensor": [[0.62, 0.3, -0.19], [0.31, 0.79, -0.31], [-0.18, -0.27, 0.47]]}, {"site": "H4", "mean": 0.6, "tensor": [[0.37, 0.13, 0.11], [0.15, 0.66, 0.31], [0.15, 0.37, 0.77]]}, {"site": "H5", "mean": 0.58, "tensor": [[0.4, 0.21, -0.25], [0.17, 0.61, -0.21], [-0.24, -0.25, 0.73]]}, {"site": "H6", "mean": 0.64, "tensor": [[0.34, -0.2, 0.04], [-0.12, 1.16, 0.1], [0.06, 0.12, 0.42]]}, {"site": "H7", "mean": 0.62, "tensor": [[0.36, 0.14, -0.05], [0.11, 1.13, -0.21], [-0.02, -0.15, 0.37]]}, {"site": "B1", "mean": 2.21, "tensor": [[2.34, 0.06, -0.25], [0.06, 2.12, 0.01], [-0.19, 0.06, 2.16]]}, {"site": "B2", "mean": 2.26, "tensor": [[2.15, 0.11, 0.06], [0.03, 2.35, 0.03], [0.02, -0.19, 2.27]]}, {"site": "B3", "mean": 2.03, "tensor": [[2.2, 0.06, -0.75], [0.14, 2.43, 0.34], [-0.79, 0.36, 1.48]]}, {"site": "O1", "mean": -1.32, "tensor": [[-1.78, -0.26, -0.17], [-0.29, -1.3, 0.06], [-0.07, 0.04, -0.88]]}, {"site": "O2", "mean": -1.66, "tensor": [[-1.74, -0.41, 0.31], [-0.33, -1.86, 0.15], [0.32, 0.22, -1.38]]}, {"site": "O3", "mean": -1.44, "tensor": [[-1.31, -0.05, -0.2], [0.05, -1.32, 0.22], [-0.14, 0.24, -1.7]]}, {"site": "O4", "mean": -1.37, "tensor": [[-1.07, -0.2, 0.09], [-0.17, -1.4, 0.25], [0, 0.2, -1.65]]}, {"site": "O5", "mean": -1.24, "tensor": [[-1.24, -0.07, -0.08], [-0.01, -1.24, -0.05], [-0.15, -0.09, -1.23]]}, {"site": "O6", "mean": -1.58, "tensor": [[-1.88, -0.05, 0.73], [-0.13, -1.58, -0.01], [0.74, -0.08, -1.27]]}, {"site": "O7", "mean": -1.36, "tensor": [[-1.27, 0.33, 0.39], [0.26, -1.57, -0.26], [0.32, -0.26, -1.24]]}, {"site": "O8", "mean": -1.42, "tensor": [[-1.32, -0.26, -0.15], [-0.25, -1.65, -0.2], [-0.15, -0.09, -1.28]]}, {"site": "O9", "mean": -1.57, "tensor": [[-1.49, 0.1, 0.06], [0.03, -2.19, -0.37], [0.06, -0.29, -1.03]]}]}, "measured": ["Measured: refractive index 1.535 (meyerhofferite, single tabulated value).", "Measured: refractive index 1.535 (meyerhofferite, at 589 nm, triclinic crystal)."], "structure": {"cell": {"a": 6.416, "b": 6.546, "c": 8.17, "alpha": 86.74, "beta": 89.57, "gamma": 77.45}, "sites": [["Ca", "2i", 0.2446, 0.4907, 0.1237], ["H", "2i", 0.0538, 0.8734, 0.2854], ["H", "2i", 0.0603, 0.3345, 0.4013], ["H", "2i", 0.1516, 0.0404, 0.0849], ["H", "2i", 0.2242, 0.4552, 0.4748], ["H", "2i", 0.2699, 0.7593, 0.5604], ["H", "2i", 0.3344, 0.0795, 0.4001], ["H", "2i", 0.3574, 0.8214, 0.8442], ["B", "2i", 0.1684, 0.208, 0.8676], ["B", "2i", 0.3011, 0.5408, 0.7622], ["B", "2i", 0.4909, 0.1787, 0.6983], ["O", "2i", 0.0415, 0.8374, 0.1734], ["O", "2i", 0.1487, 0.437, 0.8453], ["O", "2i", 0.198, 0.6584, 0.6161], ["O", "2i", 0.2088, 0.1591, 0.0416], ["O", "2i", 0.2114, 0.3488, 0.3971], ["O", "2i", 0.3331, 0.0897, 0.7621], ["O", "2i", 0.3442, 0.929, 0.393], ["O", "2i", 0.3794, 0.6728, 0.8794], ["O", "2i", 0.4949, 0.3841, 0.7174]], "relaxed_in": "r²SCAN+rVV10", "starting_structure": "a measured one from the Crystallography Open Database"}, "ground_state": {"method": "r²SCAN+rVV10", "program": "dft", "energy_above_hull_meV_per_atom": 2, "magnetic_order": "none"}, "run_times": {"this_property": ["HSE06 single point (40 atoms, 8 k-points): 8 s on 16 vCPUs (AMD EPYC).", "HSE06 DFPT permittivity and Born charges with their ground state (40 atoms, 8 k-points, further k-points of its own for the field's response): 1.7 min on 16 vCPUs (Intel Xeon).", "Together these used 29 vCPU-minutes."]}}